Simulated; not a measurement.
{"material": "Ru(0001) on Ni₂Si(101) (Co₂Si structure)", "family": "metal films on silicides and a germanide", "design": {"metal": "Ru(0001)", "substrate": "Ni2Si(101)"}, "interface": "Ru(0001) on Ni₂Si(101) (Co₂Si structure)", "metal_structure": "hcp", "model": "A clean film on a clean face, at 0 K. It is strained to a common cell with at least six of its atoms to a layer, and never to a smaller one or a multiple of that, even where the two lattices match, so it usually meets the face at many different sites. The work of adhesion is the work to part them, or twice the metal's surface energy if that is less. The contact angle follows from it by the Young–Dupré equation.", "method": "r²SCAN+rVV10 with PAW at 450 eV, in the DFT code. The learned potential PET-MAD searched for the face's reconstruction and the film's placing, and DFT relaxed the lowest that it found, with the ceramic's lower half held and the film's outer layers rigid. There is no dipole correction. Each material's crystal and surface energy, and an insulator's band edges, were calculated once beforehand, and aren't among this design's timed runs.", "check_against_measurements": {"summary": "No measurement of wetting was found for these crystals, so the values are unchecked. On insulating oxides and halides, the same method's changes were 0.73 J/m² off, against 0.84 for predicting none.", "properties": {}}, "work_of_adhesion_J_per_m2": 4.76, "work_to_part_J_per_m2": 4.76, "work_to_part_before_sides_relax_J_per_m2": 5.02, "work_to_part_by_PET_MAD_J_per_m2": 3.95, "given_back_as_sides_relax_J_per_m2": {"film": 0.15, "ceramic": 0.11}, "contact_angle_degrees": 62, "metal_surface_energy_J_per_m2": 3.24, "ceramic_surface_energy_mean_of_both_faces_J_per_m2": 2.36, "first_layer_above_highest_ceramic_atom_angstrom": 1.78, "first_layer_to_nearest_ceramic_atom": {"Ru–Si": {"least_angstrom": 2.29, "mean_angstrom": 2.66, "film_atoms": 10, "film_atoms_near_the_least": 8, "near_means_within_angstrom": 0.35}, "Ru–Ni": {"least_angstrom": 2.45, "mean_angstrom": 2.58, "film_atoms": 10, "film_atoms_near_the_least": 10, "near_means_within_angstrom": 0.35}}, "in_the_top_angstrom_of_a_cell_of_the_bare_face": "2 Si and 3 Ni", "area_angstrom2": 63.1, "film_principal_strains": [0.0475, -0.0423], "angle_as_laid_between_film_shortest_in_plane_bond_and_face_shortest_repeat_degrees": 18.3, "k_mesh": [4, 3, 1], "crystals": ["Ni₂Si is indexed in Pnma, with a = 4.908 Å, b = 3.693 Å, c = 6.997 Å, as DFT relaxed it. It started from the Crystallography Open Database's entry 2310985, which PET-MAD relaxed first."], "structure_relaxed_by_PET_MAD": {"cell_angstrom": [[0.0, -7.386, 0.0], [8.547, -3.693, 0.0], [0.0, 0.0, 30.212]], "elements": ["Si", "Si", "Ni", "Ni", "Ni", "Ni", "Ni", "Ni", "Si", "Si", "Ni", "Ni", "Ni", "Ni", "Si", "Si", "Ni", "Ni", "Ni", "Ni", "Ni", "Ni", "Si", "Si", "Si", "Si", "Ni", "Ni", "Ni", "Ni", "Ni", "Ni", "Si", "Si", "Ni", "Ni", "Ni", "Ni", "Si", "Si", "Ni", "Ni", "Ni", "Ni", "Ni", "Ni", "Si", "Si", "Si", "Si", "Ni", "Ni", "Ni", "Ni", "Ni", "Ni", "Si", "Si", "Ni", "Ni", "Ni", "Ni", "Si", "Si", "Ni", "Ni", "Ni", "Ni", "Ni", "Ni", "Si", "Si", "Ru", "Ru", "Ru", "Ru", "Ru", "Ru", "Ru", "Ru", "Ru", "Ru", "Ru", "Ru", "Ru", "Ru", "Ru", "Ru", "Ru", "Ru", "Ru", "Ru", "Ru", "Ru", "Ru", "Ru", "Ru", "Ru", "Ru", "Ru", "Ru", "Ru", "Ru", "Ru", "Ru", "Ru", "Ru", "Ru", "Ru", "Ru", "Ru", "Ru"], "positions_angstrom": [[3.982, -6.465, 5.5], [3.982, -2.772, 5.5], [5.593, -4.619, 5.728], [5.593, -8.312, 5.728], [1.741, -6.465, 6.047], [1.741, -2.772, 6.047], [8.188, -4.619, 5.968], [8.188, -8.312, 5.968], [6.932, -6.465, 5.98], [6.932, -10.159, 5.98], [3.382, -4.618, 6.659], [3.382, -8.312, 6.659], [5.081, -6.464, 7.516], [5.081, -2.771, 7.516], [1.294, -4.617, 7.457], [1.294, -0.924, 7.457], [8.478, -10.157, 7.761], [8.478, -6.464, 7.761], [6.675, -4.617, 7.993], [6.675, -8.31, 7.993], [2.605, -6.464, 8.396], [2.605, -2.771, 8.396], [4.388, -4.617, 8.668], [4.388, -8.31, 8.668], [6.897, -6.463, 9.381], [6.897, -10.157, 9.381], [0.116, -4.617, 9.55], [0.116, -0.924, 9.55], [4.588, -6.463, 10.061], [4.588, -2.77, 10.061], [2.656, -4.617, 10.109], [2.656, -8.31, 10.109], [1.299, -6.463, 10.306], [1.299, -2.77, 10.306], [6.222, -4.616, 10.574], [6.222, -8.31, 10.574], [7.848, -6.458, 11.451], [7.855, -10.161, 11.452], [4.239, -4.614, 11.771], [4.257, -8.305, 11.788], [2.885, -6.461, 11.976], [2.892, -2.762, 11.99], [0.974, -4.608, 11.976], [0.964, -0.931, 11.986], [5.466, -6.441, 12.421], [5.484, -2.789, 12.394], [7.207, -4.618, 12.686], [7.218, -8.307, 12.659], [1.049, -6.483, 13.362], [1.054, -2.75, 13.387], [2.872, -4.617, 13.724], [2.863, -8.281, 13.719], [7.29, -6.461, 14.069], [7.276, -10.159, 14.061], [5.54, -4.614, 14.285], [5.511, -8.305, 14.166], [4.204, -6.449, 14.477], [4.181, -2.774, 14.368], [0.366, -4.631, 14.463], [0.383, -0.912, 14.601], [2.147, -6.442, 15.387], [2.194, -2.727, 15.387], [7.042, -4.588, 16.126], [7.026, -8.316, 16.005], [5.758, -6.446, 16.145], [5.663, -2.721, 16.081], [3.806, -4.615, 16.131], [3.93, -8.297, 16.062], [8.436, -6.534, 16.209], [8.379, -10.129, 16.226], [1.451, -4.547, 16.434], [1.639, -0.901, 16.558], [10.044, -13.684, 18.247], [9.148, -11.004, 18.445], [8.33, -8.436, 18.245], [7.439, -13.23, 18.358], [12.606, -14.02, 18.243], [11.768, -11.388, 18.393], [10.973, -16.248, 18.415], [15.19, -14.362, 18.321], [14.252, -11.852, 18.153], [13.443, -16.58, 18.347], [11.202, -14.669, 20.427], [10.353, -12.111, 20.451], [9.488, -9.468, 20.459], [8.64, -14.294, 20.426], [13.754, -15.021, 20.394], [12.918, -12.471, 20.413], [12.075, -9.881, 20.486], [7.762, -11.738, 20.453], [15.472, -12.811, 20.403], [14.619, -17.665, 20.418], [10.05, -13.663, 22.584], [9.195, -11.078, 22.584], [8.34, -8.493, 22.584], [7.486, -13.294, 22.584], [12.614, -14.032, 22.584], [11.759, -11.447, 22.584], [10.904, -16.248, 22.584], [15.178, -14.402, 22.584], [14.323, -11.816, 22.584], [13.468, -16.618, 22.584], [11.189, -14.648, 24.712], [10.334, -12.063, 24.712], [9.48, -9.477, 24.712], [8.625, -14.279, 24.712], [13.753, -15.017, 24.712], [12.898, -12.432, 24.712], [12.044, -9.847, 24.712], [7.77, -11.693, 24.712], [15.462, -12.801, 24.712], [14.608, -17.602, 24.712]]}, "structure_relaxed_by_DFT": {"cell_angstrom": [[0.0, -7.386, 0.0], [8.547, -3.693, 0.0], [0.0, 0.0, 30.212]], "elements": ["Si", "Si", "Ni", "Ni", "Ni", "Ni", "Ni", "Ni", "Si", "Si", "Ni", "Ni", "Ni", "Ni", "Si", "Si", "Ni", "Ni", "Ni", "Ni", "Ni", "Ni", "Si", "Si", "Si", "Si", "Ni", "Ni", "Ni", "Ni", "Ni", "Ni", "Si", "Si", "Ni", "Ni", "Ni", "Ni", "Si", "Si", "Ni", "Ni", "Ni", "Ni", "Ni", "Ni", "Si", "Si", "Si", "Si", "Ni", "Ni", "Ni", "Ni", "Ni", "Ni", "Si", "Si", "Ni", "Ni", "Ni", "Ni", "Si", "Si", "Ni", "Ni", "Ni", "Ni", "Ni", "Ni", "Si", "Si", "Ru", "Ru", "Ru", "Ru", "Ru", "Ru", "Ru", "Ru", "Ru", "Ru", "Ru", "Ru", "Ru", "Ru", "Ru", "Ru", "Ru", "Ru", "Ru", "Ru", "Ru", "Ru", "Ru", "Ru", "Ru", "Ru", "Ru", "Ru", "Ru", "Ru", "Ru", "Ru", "Ru", "Ru", "Ru", "Ru", "Ru", "Ru", "Ru", "Ru"], "positions_angstrom": [[3.982, -6.465, 5.5], [3.982, -2.772, 5.5], [5.593, -4.619, 5.728], [5.593, -8.312, 5.728], [1.741, -6.465, 6.047], [1.741, -2.772, 6.047], [8.188, -4.619, 5.968], [8.188, -8.312, 5.968], [6.932, -6.465, 5.98], [6.932, -10.159, 5.98], [3.382, -4.618, 6.659], [3.382, -8.312, 6.659], [5.081, -6.464, 7.516], [5.081, -2.771, 7.516], [1.294, -4.617, 7.457], [1.294, -0.924, 7.457], [8.478, -10.157, 7.761], [8.478, -6.464, 7.761], [6.675, -4.617, 7.993], [6.675, -8.31, 7.993], [2.605, -6.464, 8.396], [2.605, -2.771, 8.396], [4.388, -4.617, 8.668], [4.388, -8.31, 8.668], [6.897, -6.463, 9.381], [6.897, -10.157, 9.381], [0.116, -4.617, 9.55], [0.116, -0.924, 9.55], [4.588, -6.463, 10.061], [4.588, -2.77, 10.061], [2.656, -4.617, 10.109], [2.656, -8.31, 10.109], [1.299, -6.463, 10.306], [1.299, -2.77, 10.306], [6.222, -4.616, 10.574], [6.222, -8.31, 10.574], [7.84, -6.452, 11.447], [7.84, -10.155, 11.444], [4.234, -4.612, 11.723], [4.247, -8.303, 11.744], [2.884, -6.456, 11.945], [2.886, -2.763, 11.962], [0.952, -4.617, 11.974], [0.938, -0.909, 11.992], [5.434, -6.438, 12.445], [5.443, -2.787, 12.435], [7.171, -4.609, 12.662], [7.198, -8.302, 12.643], [1.137, -6.474, 13.402], [1.089, -2.744, 13.361], [2.917, -4.622, 13.684], [2.909, -8.274, 13.678], [7.323, -6.456, 14.036], [7.33, -10.148, 14.029], [5.556, -4.606, 14.287], [5.528, -8.299, 14.171], [4.216, -6.443, 14.501], [4.196, -2.771, 14.446], [0.398, -4.616, 14.444], [0.393, -0.91, 14.564], [2.182, -6.443, 15.422], [2.168, -2.733, 15.334], [7.048, -4.595, 16.113], [7.064, -8.305, 15.959], [5.772, -6.457, 16.137], [5.709, -2.704, 16.098], [3.809, -4.59, 16.109], [3.914, -8.314, 16.036], [8.441, -6.51, 16.194], [8.384, -10.132, 16.222], [1.453, -4.536, 16.418], [1.618, -0.925, 16.517], [10.062, -13.694, 18.239], [9.177, -11.019, 18.422], [8.346, -8.462, 18.246], [7.454, -13.238, 18.336], [12.651, -14.021, 18.245], [11.773, -11.41, 18.353], [10.989, -16.247, 18.382], [15.224, -14.39, 18.31], [14.271, -11.887, 18.133], [13.458, -16.581, 18.325], [11.221, -14.676, 20.396], [10.369, -12.124, 20.421], [9.503, -9.485, 20.429], [8.647, -14.3, 20.396], [13.773, -15.032, 20.383], [12.933, -12.477, 20.375], [12.081, -9.892, 20.436], [7.786, -11.744, 20.426], [15.482, -12.825, 20.388], [14.629, -17.666, 20.399], [10.068, -13.669, 22.511], [9.213, -11.084, 22.511], [8.358, -8.499, 22.511], [7.504, -13.3, 22.511], [12.632, -14.039, 22.511], [11.777, -11.454, 22.511], [10.922, -16.255, 22.511], [15.196, -14.408, 22.511], [14.341, -11.823, 22.511], [13.486, -16.624, 22.511], [11.207, -14.654, 24.639], [10.352, -12.069, 24.639], [9.498, -9.484, 24.639], [8.643, -14.285, 24.639], [13.771, -15.024, 24.639], [12.916, -12.438, 24.639], [12.062, -9.853, 24.639], [7.788, -11.7, 24.639], [15.48, -12.808, 24.639], [14.626, -17.609, 24.639]]}, "run_times": ["search of a film's placings with PET-MAD (112 atoms): 78 s on 16 vCPUs (AMD EPYC).", "r²SCAN+rVV10 relaxation of a slab, 5 runs (40 to 112 atoms): 82 to 302 s each on 16 vCPUs (AMD EPYC, Intel Xeon)."]}